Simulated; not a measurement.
{"formula": "Nb2FeSi2", "space_group": "C2/m", "property": "magnetic moments under pressure", "method": {"name": "r²SCAN, from cells of slightly less and more volume with the shape and atoms relaxed, at 0 K", "program": "dft", "known_error": "In our tests of r²SCAN on three strongly magnetic metals, the net moment's fall with pressure was within 12% of the measured one in two of them, but three times too small in YFe₂, and in 29 crystals whose d ln m/d ln V was 1 or more, another meta-GGA found no magnetic order in half, and typically differed by a factor of two in the rest."}, "notes": ["The remaining notes are on the crystal's structure and ground state.", "r²SCAN puts the magnetic metals Cr, Fe and Co too low in energy beside many of their compounds, so one that has been made can seem unstable, most of all where that element is among its competing phases.", "r²SCAN can give a metal moments that are too large, or that the real one lacks, and can choose the wrong order."], "caution": "The crystal's structure or ground state is in some doubt; see the notes after the results.", "values": {"log_moment_slope_with_log_volume": 6.0, "hydrostatic_bulk_modulus_GPa": 190}, "structure": {"cell": {"a": 9.621, "b": 3.734, "c": 9.093, "beta": 118.86}, "sites": [["Nb", "4i", 0.0075, 0, 0.1759], ["Nb", "4i", 0.1892, 0, 0.6008], ["Fe", "4i", 0.2798, 0, 0.126], ["Si", "4i", 0.3566, 0, 0.9271], ["Si", "4i", 0.4842, 0, 0.6216]], "relaxed_in": "r²SCAN", "starting_structure": "a calculated one from the Open Quantum Materials Database"}, "ground_state": {"method": "r²SCAN", "program": "dft", "energy_above_hull_meV_per_atom": 48, "magnetic_order": "antiferromagnetic"}, "notes_on_the_results": {"notes": ["With 2% less and more volume (steps of 0.02 in ln V), and the shape and atoms relaxed, in the same magnetic order, the pressure changes by +3.95 and −3.64 GPa, which is a bulk modulus of 190 GPa. Each 1% of volume changes a by 0.32%, b by 0.35% and c by 0.35%, and the angles too.", "The integral of the spin density's size, which is 0.31 μB per atom, changes by −12.95% when squeezed and by +11.06% when stretched, so d ln m/d ln V is 6.00.", "The remaining notes are on the crystal's structure and ground state.", "Another structure of this formula, one built by analogy with a form of Nb₂NiSi₂, in space group Immm, lies 33 meV per atom below the crystal."]}, "run_times": {"this_property": ["r²SCAN relaxation in a fixed cell, 9 runs (20 atoms, 320 k-points, spin-polarised): from 52 s (3 steps) to 1.9 min (5 steps) on 16 vCPUs, summing to 11 min."]}}